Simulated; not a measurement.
{"subject": "Diffusion of one Zr adatom on bare tetragonal W₂N(001), of the β-Mo₂N type", "series": ["Adatoms on bare tetragonal W₂N(001), of the β-Mo₂N type, in which the adatom changes", "Zr adatoms on bare faces of compounds and semiconductors, in which the substrate changes"], "substrate": "The cell has W₆₄N₃₂ and one adatom, in 12.10 × 12.10 Å at 90°, and is 21.8 Å high. The slab was cut from the bulk crystal, with 4 atomic layers. The lowest 2 are held at the bulk's places. The best arrangements from annealing with the learned potential PET-MAD-S were at most 0.01 eV lower in DFT. Its lattice constants are r²SCAN+rVV10's. This ordered crystal is a model of the cubic phase, whose N atoms are disordered. So a structure in which the slab's atoms have moved far can count some of that gain as binding. The clean slab was relaxed in each semilocal method, also from one random shake, which found nothing lower by over 0.02 eV.", "method": {"rev-vdW-DF2": "Plane-wave PAW in the DFT code, with a cutoff of 510 eV (the middle of a smooth one), 3 × 3 k-points centred on Γ, Gaussian smearing of 0.15 eV extrapolated to zero, and a dipole correction. Sites and saddles were run without spin, unless a test of each found a lower magnetic state. Each site and saddle is converged to 0.03 eV/Å on DFT's own forces, and each saddle's DFT curvature along its path is negative or nearly zero, unless a doubt says otherwise. Forces had an SCF tolerance of 1e-6 eV an atom, which is looser than the default. Each energy had the default, and the program's search for lower electronic states. In a magnetic slab that search keeps the order of the slab's moments.", "r²SCAN+rVV10": "Converged in the same way in the same cell, with a cutoff of 510 eV. Its points began at rev-vdW-DF2's, and it had no search of its own for other sites or paths.", "RPBE": "Converged in the same way in the same cell, with a cutoff of 510 eV. Its points began at rev-vdW-DF2's, and it had no search of its own for other sites or paths.", "search": "The learned potential PET-MAD-S v1.6.0 and then PET-OMAD-S v1.0.0, corrected to this case's 18 rev-vdW-DF2 points, proposed the structures. From 9 unlike places it found 2 sites and traced 1 path between sites. Exchange with the surface's atoms isn't covered. Every energy here is DFT's, but which sites a saddle joins, and the stability of each point in other directions, rest on that corrected potential.", "left_out": "The energies have no zero-point or thermal part, and no spin–orbit coupling. The cell is neutral, and the surface has no defects but those named."}, "known_errors": ["Against 87 measured barriers on flat faces, mostly of metals, r²SCAN+rVV10's median error is 26% (0.08 eV), more often too high than too low, which misses our mark of 20%. Between cases that share an adatom or a substrate and differ by over 0.1 eV, it has the right order in 169 of 186 pairs, with a mean error of 47% of the mean difference. The measurements have errors too, and those of different laboratories sometimes differ severalfold. Only 9 of them aren't on metals (Ge(001), Si(001), TiO2(110), graphene), and there the median error is 31% (0.09 eV), or 26% in PBEsol.", "Against 26 measured adsorption energies of metal atoms, nearly all on metals, r²SCAN+rVV10's median error is 26% (0.53 eV; always guessing the measured median gives 15%), and it binds too strongly in 21. That misses our mark of 10%.", "A harder search from other starts, begun on another potential, was made for 19 random cases of this sort (4 slower ones, on the less symmetric faces above all, had not ended, and may do worse). It changed 1 of 18 barriers by over 0.03 eV (+0.12 eV), and 3 more had a value in only one of the searches. Rearranged structures are only met by chance, and it met one over 0.1 eV below the usual search's lowest in 4 of those cases. In one its lowest site was 0.1 eV (3%) lower.", "Thicker or wider slabs of this sort weren't tried with an adatom."], "meanings": "An adsorption energy is from the clean slab and the free atom, and is negative where the atom binds. A barrier for hopping is the highest saddle on the lowest route that was found from the adatom's lowest site to a copy of it, less that site's energy. A structure counts as rearranged, and not as a site, if an atom of the slab has left its place, or if the adatom lies over 2 Å below where it would touch the slab from above (by covalent radii).", "doubts": ["Some of these results are doubtful; see the notes after them."], "energies_eV": {"barrier for hopping, in the easiest direction": {"rev-vdW-DF2": 0.94, "r²SCAN+rVV10": 1.087, "RPBE": 0.95}, "adsorption energy": {"rev-vdW-DF2": -6.257, "r²SCAN+rVV10": -6.043, "RPBE": -5.398}}, "agreement_between_methods": ["The barrier for hopping spans 0.147 eV among these 3 methods, or 15% of their mean size.", "The adsorption energy spans 0.859 eV among these 3 methods, or 15% of their mean size.", "They agree on the sign of each energy that more than one of them gives."], "rates_per_second": {"about": "At 25, 100, 250 and 400 °C, for crossing one copy of that saddle from the site that its barrier counts from, by transition-state theory with no tunnelling or recrossing. Every method takes rev-vdW-DF2's prefactors, which treat the adatom alone, on a held slab, as a quantum harmonic oscillator. The prefactors haven't been checked against measurements, and an error of 0.1 eV in a barrier changes a rate 49-fold at 25 °C and 5.6-fold at 400 °C.", "hopping, in the easiest direction": {"prefactor": "2.3e12, 2.2e12, 2.2e12, 2.2e12 (from vibrations of 2.3, 2.9 and 7.4 THz at the site, and 3.8 and 5.9 THz across the saddle)", "rev-vdW-DF2": "2.9e-4, 4.5e-1, 2.0e3, 2.0e5", "r²SCAN+rVV10": "9.6e-7, 4.7e-3, 7.5e1, 1.6e4", "RPBE": "2.0e-4, 3.3e-1, 1.6e3, 1.7e5", "fastest_over_slowest": "3.1e2, 97, 26, 13"}}, "routes_in_rev-vdW-DF2": {"barrier for hopping, in the easiest direction": "Routes of this height span the whole plane. On the corrected potential one of them has 2 moves, of 3.0 and 3.0 Å, and advances by (3.0, 3.0) Å."}, "sites_and_saddles_in_rev-vdW-DF2": {"lowest site": {"nearest_neighbours_A": "1 N at 2.06, 2 W at 2.90, 2 W at 2.94", "height_over_the_clean_slab's_outermost_atom_A": 1.67, "most_displaced_atom_of_the_slab": "N, by 0.40 Å", "adatom's_Bader_charge_e": 0.91, "adatom's_Hirshfeld_moment_muB": 0.0, "change_in_the_work_function_eV": -0.51, "atoms_around_the_adatom_A": "Zr 0.00 0.00 0.00; N 0.00 0.00 -2.06; W 1.50 -1.50 -1.97; W -1.50 1.50 -1.97; W 1.61 1.61 -1.87; W -1.61 -1.60 -1.87; W 0.00 0.00 -4.06"}, "saddle of the hop": {"energy_over_the_lowest_site_eV": 0.94, "nearest_neighbours_A": "1 N at 2.54, 1 W at 2.55, 1 W at 2.66", "height_over_the_clean_slab's_outermost_atom_A": 1.75, "most_displaced_atom_of_the_slab": "W, by 0.14 Å", "adatom's_Bader_charge_e": 0.81, "adatom's_Hirshfeld_moment_muB": 0.0, "change_in_the_work_function_eV": -0.41, "adatom's_rough_share_of_the_motion_along_the_path": 0.95, "atoms_around_the_adatom_A": "Zr 0.00 0.00 0.00; N 0.18 -1.79 -1.79; W -1.38 -0.24 -2.14; W 1.77 -0.16 -1.98; W -1.25 2.68 -1.98; N -2.93 1.28 -1.87; W 1.64 2.73 -2.06; N 3.27 1.29 -1.76; W 0.24 1.29 -3.80; W -1.41 -3.32 -2.00"}, "other site 1": {"energy_over_the_lowest_site_eV": 0.278, "nearest_neighbours_A": "2 W at 2.75, 1 W at 2.80, 1 W at 2.81", "height_over_the_clean_slab's_outermost_atom_A": 1.54, "most_displaced_atom_of_the_slab": "N, by 0.09 Å", "adatom's_Bader_charge_e": 0.77, "adatom's_Hirshfeld_moment_muB": 0.0, "change_in_the_work_function_eV": -0.4, "atoms_around_the_adatom_A": "Zr 0.00 0.00 0.00; W -1.50 1.49 -1.76; W 1.50 -1.49 -1.76; W 1.50 1.50 -1.84; W -1.50 -1.50 -1.84; N -0.01 3.09 -1.61; N 3.10 -0.01 -1.60; N 0.01 -3.09 -1.61; N -3.10 0.01 -1.60; W 0.00 0.00 -3.54"}}, "clean_surface": {"work_function_eV": {"rev-vdW-DF2": 4.22, "r²SCAN+rVV10": 3.87, "RPBE": 3.7}, "top_layer's_d_band_centre_from_the_Fermi_level_eV": {"rev-vdW-DF2": {"W": -0.22}}, "largest_Hirshfeld_moment_of_an_atom_muB": {"rev-vdW-DF2": 0.0, "r²SCAN+rVV10": 0.42, "RPBE": 0.0}}, "free_atom": {"moment_muB": {"rev-vdW-DF2": 2.0, "r²SCAN+rVV10": 4.0, "RPBE": 2.0}, "note": "Each is that method's lowest state, while the real atom has 2 unpaired electrons (by ASE's table)."}, "notes_on_the_results": {"doubts": ["The clean slab is magnetic in r²SCAN+rVV10 (up to 0.42 μB on an atom), but not in rev-vdW-DF2 and RPBE. That magnetism may be an error of the functional, which its values then carry."]}, "run_times": ["r²SCAN+rVV10 relaxation of a clean slab (96 atoms): 4,241 s on 16 vCPUs (AMD EPYC).", "rev-vdW-DF2 relaxation of a clean slab, 2 runs (96 atoms): 83 to 609 s each on 16 vCPUs (AMD EPYC).", "search for sites and paths on the learned potential PET-MAD-S v1.6.0 (97 atoms): 120 s on 8 vCPUs (Intel Xeon).", "rev-vdW-DF2 single points that steer the search in the DFT code, 4 runs (97 atoms): 235 to 359 s each on 16 vCPUs (AMD EPYC).", "search for sites and paths on the learned potential PET-OMAD-S v1.0.0, corrected to the DFT points so far, 2 runs (97 atoms): 159 to 252 s each on 8 vCPUs (AMD EPYC, Intel Xeon).", "rev-vdW-DF2 points that settle a minimum, and its search for lower states, in the DFT code, 2 runs (97 atoms): 687 to 743 s each on 16 vCPUs (AMD EPYC, Intel Xeon).", "rev-vdW-DF2 points that settle a saddle, and its search for lower states, in the DFT code (97 atoms): 720 s on 16 vCPUs (Intel Xeon).", "rev-vdW-DF2 single point of a clean slab, with the search for lower states, in the DFT code (96 atoms): 494 s on 16 vCPUs (AMD EPYC).", "rev-vdW-DF2 states of a free atom in the DFT code (1 atoms): 83 s on 8 vCPUs (AMD EPYC).", "rev-vdW-DF2 single points for the adatom's vibrations in the DFT code, 2 runs (97 atoms): 263 to 312 s each on 16 vCPUs (AMD EPYC, Intel Xeon).", "r²SCAN+rVV10 single point of a clean slab, with the search for lower states, in the DFT code (96 atoms): 2,862 s on 16 vCPUs (AMD EPYC).", "r²SCAN+rVV10 states of a free atom in the DFT code (1 atoms): 112 s on 8 vCPUs (AMD EPYC).", "r²SCAN+rVV10 points that settle a minimum, and its search for lower states, in the DFT code, 2 runs (97 atoms): 1,316 to 2,338 s each on 32 vCPUs (AMD EPYC, Intel Xeon).", "r²SCAN+rVV10 points that settle a saddle, and its search for lower states, in the DFT code (97 atoms): 5,051 s on 32 vCPUs (Intel Xeon).", "RPBE relaxation of a clean slab, 2 runs (96 atoms): 103 to 472 s each on 16 vCPUs (AMD EPYC).", "RPBE single point of a clean slab, with the search for lower states, in the DFT code (96 atoms): 574 s on 16 vCPUs (AMD EPYC).", "RPBE states of a free atom in the DFT code (1 atoms): 33 s on 8 vCPUs (AMD EPYC).", "RPBE points that settle a minimum, and its search for lower states, in the DFT code, 2 runs (97 atoms): 559 to 1,273 s each on 16 vCPUs (AMD EPYC, Intel Xeon).", "RPBE points that settle a saddle, and its search for lower states, in the DFT code (97 atoms): 839 s on 16 vCPUs (AMD EPYC)."]}